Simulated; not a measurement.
{"formula": "PdUSe6", "space_group": "P-1", "property": "magnetic ground state among collinear orders", "method": {"name": "r²SCAN+rVV10", "program": "dft", "known_error": "On compounds of Ce, Yb and the actinides in our tests, it told rightly whether a magnet has a net moment or is an antiferromagnet in 29 of 41, and gave moments to 30 of 43 that have no magnetic order. Its competing phases and elements may have used any of our builds. Put on one zero, their energies agreed within 0.13 meV per atom in nine of ten, but about one magnetic run in fifty ended in another state."}, "notes": ["The moments are spins alone, and a site's is that within a sphere whose radius is about 0.4 of its atom's shortest bond.", "A label such as Se1 counts that element's sites, in the structure's order.", "The values with spin–orbit coupling rest on a further run, with no atom moved and the spins started along c. All the others leave it out. A small change in an actinide's spin doesn't show that the coupling matters little.", "A partly filled 5f shell has several states in r²SCAN, and a calculation can end in one that is up to 0.1 eV per atom above the lowest, with another gap and another ranking of the magnetic orders.", "The moments on uranium are the spins alone, without the orbital moment, which opposes the spin and is usually as large or larger. The real moments on uranium, and their order, may be quite different, or they may vanish.", "r²SCAN puts the filled 5f levels of uranium too high and the empty ones too low, which can close a gap.", "r²SCAN+rVV10 can give a metal moments that are too large, or that the real one lacks, and can choose the wrong order."], "caution": "Some of these results are doubtful; see the notes after them.", "values": {"magnetic_order": "antiferromagnetic", "kind_of_order_is_decided_in_this_method": true, "net_moment_μB_per_formula_unit": 0.0, "site_moments_μB": {"U": [1.32, -1.32], "Se1": [0.07, -0.07], "Se2": [0.05, -0.05]}, "with_spin_orbit": {"sizes_of_spin_moments_μB": {"U": 1.02}}, "without_it_on_the_same_k_points": {"sizes_of_spin_moments_μB": {"U": 1.32}}, "list_of_orders": [{"order": "the ground state's order (spins opposed in none of the U–U pairs at 4.20 Å, all at 6.94 Å and all at 7.27 Å)", "energy_meV_per_magnetic_atom": -7.5}, {"order": "spins opposed in none of the U–U pairs at 4.20 Å, half at 6.94 Å and all at 7.27 Å", "energy_meV_per_magnetic_atom": -7.2}, {"order": "spins opposed in none of the U–U pairs at 4.20 Å, none at 6.94 Å and all at 7.27 Å", "energy_meV_per_magnetic_atom": -5.7}, {"order": "spins opposed in none of the U–U pairs at 4.20 Å, all at 6.94 Å and none at 7.27 Å", "energy_meV_per_magnetic_atom": -5.4}, {"order": "parallel spins", "energy_meV_per_magnetic_atom": 0}, {"order": "spins opposed in all of the U–U pairs at 4.20 Å, none at 6.94 Å and all at 7.27 Å", "energy_meV_per_magnetic_atom": 2.1}]}, "structure": {"cell": {"a": 4.197, "b": 7.269, "c": 6.926, "alpha": 77.06, "beta": 82.03, "gamma": 74.22}, "sites": [["Pd", "1a", 0, 0, 0], ["U", "1e", 0.5, 0.5, 0], ["Se", "2i", 0.0803, 0.3218, 0.8101], ["Se", "2i", 0.2917, 0.7085, 0.6163], ["Se", "2i", 0.4898, 0.1169, 0.2183]], "relaxed_in": "r²SCAN+rVV10", "starting_structure": "a calculated one from the Alexandria database"}, "ground_state": {"method": "r²SCAN+rVV10", "program": "dft", "energy_above_hull_meV_per_atom": 140}, "notes_on_the_results": {"notes": ["By their coarse meshes of k-points, the list's energies can be several meV off.", "Spins are parallel out to 4.20 Å, and opposed in all of the U–U pairs at 6.93 Å and in all at 7.27 Å. The spins form alternating (011) layers, 5.4 Å apart.", "This is the lowest state found from 14 collinear starts. The list's distances and energies, per U, are from rougher runs with fewer k-points, on the structure relaxed from parallel spins. With the two compared states relaxed and with the full k-points, this state lies 8.0 meV per U below parallel spins. The list leaves out further states, from +6.3 up.", "Spin–orbit coupling takes the ground state's density of states at the Fermi level from 0.31 to 0.50 per eV per atom. So large a change may come from a sharp peak, and is then unreliable."]}}